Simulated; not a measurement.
{"formula": "Ba2Ti11O24", "space_group": "P1", "property": "infrared spectrum", "method": {"name": "r²SCAN, from the harmonic vibrations at Γ and the Born charges", "program": "dft", "known_error": "In our tests of r²SCAN on 200 measured infrared and Raman lines of 41 crystals, half of the frequencies were within 1.6% and nine in ten within 7%, soft ones worst, but no intensity was compared with a measurement."}, "notes": ["By symmetry, the optical modes are 108A, seen in both Raman and infrared spectra.", "Only a few kinds of bond are examined in naming a mode's motion, so it may also stretch others.", "The lines are at their harmonic, transverse frequencies. Stability away from Γ wasn't calculated. Intensities are areas, averaged over directions and for a mole of the formula as it's written. A relative one has the largest as 100. Only the main shares of the kinetic energy are given.", "The remaining notes are on the crystal's structure and ground state.", "In a wide-gap oxide of Ti, V, Nb, Ta, Mo or W, the gap in r²SCAN is typically 0 to 15% below the measured edge of absorption, by our tests."], "caution": "Some of these results are doubtful; see the notes after them.", "values": {"infrared_active_lines": 108, "strongest_line_cm-1": 237, "its_intensity_km_per_mol": 4239, "total_intensity_km_per_mol": 63863, "highest_polar_longitudinal_frequency_cm-1": 877, "lines": [{"frequency_cm-1": 50, "symmetry": "A", "relative_intensity": 0, "raman_active": true, "kinetic_energy": "Ba 76%, Ti 16%"}, {"frequency_cm-1": 55, "symmetry": "A", "relative_intensity": 0, "raman_active": true, "kinetic_energy": "Ba 90%"}, {"frequency_cm-1": 60, "symmetry": "A", "relative_intensity": 0, "raman_active": true, "kinetic_energy": "Ba 89%"}, {"frequency_cm-1": 84, "symmetry": "A", "relative_intensity": 5, "raman_active": true, "kinetic_energy": "Ba 72%, Ti 20%"}, {"frequency_cm-1": 84, "symmetry": "A", "relative_intensity": 11, "raman_active": true, "kinetic_energy": "Ba 74%"}, {"frequency_cm-1": 86, "symmetry": "A", "relative_intensity": 3, "raman_active": true, "kinetic_energy": "Ba 88%"}, {"frequency_cm-1": 99, "symmetry": "A", "relative_intensity": 5, "raman_active": true, "kinetic_energy": "Ti 86%"}, {"frequency_cm-1": 103, "symmetry": "A", "relative_intensity": 21, "raman_active": true, "kinetic_energy": "Ti 84%"}, {"frequency_cm-1": 112, "symmetry": "A", "relative_intensity": 3, "raman_active": true, "kinetic_energy": "Ti 90%"}, {"frequency_cm-1": 114, "symmetry": "A", "relative_intensity": 0, "raman_active": true, "kinetic_energy": "Ti 85%"}, {"frequency_cm-1": 131, "symmetry": "A", "relative_intensity": 5, "raman_active": true, "kinetic_energy": "Ti 85%"}, {"frequency_cm-1": 136, "symmetry": "A", "relative_intensity": 9, "raman_active": true, "kinetic_energy": "Ti 79%, O 19%"}, {"frequency_cm-1": 140, "symmetry": "A", "relative_intensity": 5, "raman_active": true, "kinetic_energy": "O 55%, Ti 44%"}, {"frequency_cm-1": 142, "symmetry": "A", "relative_intensity": 0, "raman_active": true, "kinetic_energy": "Ti 88%"}, {"frequency_cm-1": 148, "symmetry": "A", "relative_intensity": 34, "raman_active": true, "kinetic_energy": "Ti 72%, O 25%"}, {"frequency_cm-1": 156, "symmetry": "A", "relative_intensity": 2, "raman_active": true, "kinetic_energy": "Ti 75%, O 25%"}, {"frequency_cm-1": 159, "symmetry": "A", "relative_intensity": 4, "raman_active": true, "kinetic_energy": "Ti 66%, O 33%"}, {"frequency_cm-1": 169, "symmetry": "A", "relative_intensity": 60, "raman_active": true, "kinetic_energy": "Ti 54%, O 46%"}, {"frequency_cm-1": 174, "symmetry": "A", "relative_intensity": 83, "raman_active": true, "kinetic_energy": "Ti 69%, O 31%"}, {"frequency_cm-1": 183, "symmetry": "A", "relative_intensity": 0, "raman_active": true, "kinetic_energy": "Ti 70%, O 28%"}, {"frequency_cm-1": 200, "symmetry": "A", "relative_intensity": 10, "raman_active": true, "kinetic_energy": "Ti 59%, O 40%"}, {"frequency_cm-1": 206, "symmetry": "A", "relative_intensity": 65, "raman_active": true, "kinetic_energy": "O 55%, Ti 44%"}, {"frequency_cm-1": 207, "symmetry": "A", "relative_intensity": 43, "raman_active": true, "kinetic_energy": "O 60%, Ti 39%"}, {"frequency_cm-1": 220, "symmetry": "A", "relative_intensity": 12, "raman_active": true, "kinetic_energy": "O 79%, Ti 21%"}, {"frequency_cm-1": 225, "symmetry": "A", "relative_intensity": 10, "raman_active": true, "kinetic_energy": "O 77%, Ti 23%"}, {"frequency_cm-1": 232, "symmetry": "A", "relative_intensity": 16, "raman_active": true, "kinetic_energy": "O 77%, Ti 23%"}, {"frequency_cm-1": 235, "symmetry": "A", "relative_intensity": 20, "raman_active": true, "kinetic_energy": "O 51%, Ti 49%"}, {"frequency_cm-1": 237, "symmetry": "A", "relative_intensity": 100, "raman_active": true, "kinetic_energy": "O 61%, Ti 39%"}, {"frequency_cm-1": 249, "symmetry": "A", "relative_intensity": 43, "raman_active": true, "kinetic_energy": "O 63%, Ti 37%"}, {"frequency_cm-1": 252, "symmetry": "A", "relative_intensity": 21, "raman_active": true, "kinetic_energy": "O 60%, Ti 40%"}, {"frequency_cm-1": 258, "symmetry": "A", "relative_intensity": 44, "raman_active": true, "kinetic_energy": "O 64%, Ti 36%"}, {"frequency_cm-1": 263, "symmetry": "A", "relative_intensity": 3, "raman_active": true, "kinetic_energy": "O 71%, Ti 29%"}, {"frequency_cm-1": 267, "symmetry": "A", "relative_intensity": 45, "raman_active": true, "kinetic_energy": "O 74%, Ti 26%"}, {"frequency_cm-1": 268, "symmetry": "A", "relative_intensity": 9, "raman_active": true, "kinetic_energy": "O 63%, Ti 37%"}, {"frequency_cm-1": 273, "symmetry": "A", "relative_intensity": 4, "raman_active": true, "kinetic_energy": "O 60%, Ti 40%"}, {"frequency_cm-1": 282, "symmetry": "A", "relative_intensity": 12, "raman_active": true, "kinetic_energy": "O 81%, Ti 19%"}, {"frequency_cm-1": 283, "symmetry": "A", "relative_intensity": 37, "raman_active": true, "kinetic_energy": "O 66%, Ti 34%"}, {"frequency_cm-1": 287, "symmetry": "A", "relative_intensity": 60, "raman_active": true, "kinetic_energy": "O 76%, Ti 24%"}, {"frequency_cm-1": 291, "symmetry": "A", "relative_intensity": 3, "raman_active": true, "kinetic_energy": "O 67%, Ti 33%"}, {"frequency_cm-1": 294, "symmetry": "A", "relative_intensity": 11, "raman_active": true, "kinetic_energy": "O 64%, Ti 36%"}, {"frequency_cm-1": 299, "symmetry": "A", "relative_intensity": 37, "raman_active": true, "kinetic_energy": "O 63%, Ti 37%"}, {"frequency_cm-1": 310, "symmetry": "A", "relative_intensity": 9, "raman_active": true, "kinetic_energy": "O 73%, Ti 27%"}, {"frequency_cm-1": 319, "symmetry": "A", "relative_intensity": 3, "raman_active": true, "kinetic_energy": "O 72%, Ti 28%"}, {"frequency_cm-1": 322, "symmetry": "A", "relative_intensity": 3, "raman_active": true, "kinetic_energy": "O 61%, Ti 39%"}, {"frequency_cm-1": 325, "symmetry": "A", "relative_intensity": 11, "raman_active": true, "kinetic_energy": "O 62%, Ti 38%"}, {"frequency_cm-1": 333, "symmetry": "A", "relative_intensity": 14, "raman_active": true, "kinetic_energy": "O 78%, Ti 22%"}, {"frequency_cm-1": 334, "symmetry": "A", "relative_intensity": 24, "raman_active": true, "kinetic_energy": "O 73%, Ti 26%"}, {"frequency_cm-1": 339, "symmetry": "A", "relative_intensity": 4, "raman_active": true, "kinetic_energy": "O 58%, Ti 42%"}, {"frequency_cm-1": 348, "symmetry": "A", "relative_intensity": 10, "raman_active": true, "kinetic_energy": "O 89%"}, {"frequency_cm-1": 353, "symmetry": "A", "relative_intensity": 12, "raman_active": true, "kinetic_energy": "O 63%, Ti 37%"}, {"frequency_cm-1": 357, "symmetry": "A", "relative_intensity": 26, "raman_active": true, "kinetic_energy": "O 66%, Ti 34%"}, {"frequency_cm-1": 364, "symmetry": "A", "relative_intensity": 11, "raman_active": true, "kinetic_energy": "O 87%", "motion": "stretches Ti–O"}, {"frequency_cm-1": 368, "symmetry": "A", "relative_intensity": 9, "raman_active": true, "kinetic_energy": "O 82%, Ti 18%"}, {"frequency_cm-1": 369, "symmetry": "A", "relative_intensity": 64, "raman_active": true, "kinetic_energy": "O 72%, Ti 28%"}, {"frequency_cm-1": 372, "symmetry": "A", "relative_intensity": 19, "raman_active": true, "kinetic_energy": "O 86%"}, {"frequency_cm-1": 375, "symmetry": "A", "relative_intensity": 15, "raman_active": true, "kinetic_energy": "O 80%, Ti 20%", "motion": "stretches Ti–O"}, {"frequency_cm-1": 386, "symmetry": "A", "relative_intensity": 20, "raman_active": true, "kinetic_energy": "O 70%, Ti 30%"}, {"frequency_cm-1": 393, "symmetry": "A", "relative_intensity": 4, "raman_active": true, "kinetic_energy": "O 79%, Ti 21%"}, {"frequency_cm-1": 397, "symmetry": "A", "relative_intensity": 0, "raman_active": true, "kinetic_energy": "O 85%, Ti 15%", "motion": "stretches Ti–O"}, {"frequency_cm-1": 398, "symmetry": "A", "relative_intensity": 34, "raman_active": true, "kinetic_energy": "O 71%, Ti 29%", "motion": "stretches Ti–O"}, {"frequency_cm-1": 405, "symmetry": "A", "relative_intensity": 31, "raman_active": true, "kinetic_energy": "O 75%, Ti 25%", "motion": "stretches Ti–O"}, {"frequency_cm-1": 412, "symmetry": "A", "relative_intensity": 6, "raman_active": true, "kinetic_energy": "O 77%, Ti 23%", "motion": "stretches Ti–O"}, {"frequency_cm-1": 413, "symmetry": "A", "relative_intensity": 2, "raman_active": true, "kinetic_energy": "O 80%, Ti 20%"}, {"frequency_cm-1": 420, "symmetry": "A", "relative_intensity": 21, "raman_active": true, "kinetic_energy": "O 83%, Ti 17%", "motion": "stretches Ti–O"}, {"frequency_cm-1": 430, "symmetry": "A", "relative_intensity": 22, "raman_active": true, "kinetic_energy": "O 75%, Ti 25%"}, {"frequency_cm-1": 435, "symmetry": "A", "relative_intensity": 10, "raman_active": true, "kinetic_energy": "O 88%", "motion": "stretches Ti–O"}, {"frequency_cm-1": 440, "symmetry": "A", "relative_intensity": 2, "raman_active": true, "kinetic_energy": "O 91%", "motion": "stretches Ti–O"}, {"frequency_cm-1": 445, "symmetry": "A", "relative_intensity": 6, "raman_active": true, "kinetic_energy": "O 73%, Ti 27%", "motion": "stretches Ti–O"}, {"frequency_cm-1": 449, "symmetry": "A", "relative_intensity": 7, "raman_active": true, "kinetic_energy": "O 86%", "motion": "stretches Ti–O"}, {"frequency_cm-1": 456, "symmetry": "A", "relative_intensity": 3, "raman_active": true, "kinetic_energy": "O 79%, Ti 21%", "motion": "stretches Ti–O"}, {"frequency_cm-1": 459, "symmetry": "A", "relative_intensity": 9, "raman_active": true, "kinetic_energy": "O 58%, Ti 42%"}, {"frequency_cm-1": 466, "symmetry": "A", "relative_intensity": 11, "raman_active": true, "kinetic_energy": "O 87%"}, {"frequency_cm-1": 470, "symmetry": "A", "relative_intensity": 4, "raman_active": true, "kinetic_energy": "O 87%"}, {"frequency_cm-1": 474, "symmetry": "A", "relative_intensity": 4, "raman_active": true, "kinetic_energy": "O 89%", "motion": "stretches Ti–O"}, {"frequency_cm-1": 482, "symmetry": "A", "relative_intensity": 9, "raman_active": true, "kinetic_energy": "O 83%, Ti 17%", "motion": "stretches Ti–O"}, {"frequency_cm-1": 485, "symmetry": "A", "relative_intensity": 4, "raman_active": true, "kinetic_energy": "O 77%, Ti 23%"}, {"frequency_cm-1": 493, "symmetry": "A", "relative_intensity": 9, "raman_active": true, "kinetic_energy": "O 83%, Ti 17%", "motion": "stretches Ti–O"}, {"frequency_cm-1": 496, "symmetry": "A", "relative_intensity": 13, "raman_active": true, "kinetic_energy": "O 84%, Ti 16%", "motion": "stretches Ti–O"}, {"frequency_cm-1": 502, "symmetry": "A", "relative_intensity": 3, "raman_active": true, "kinetic_energy": "O 87%", "motion": "stretches Ti–O"}, {"frequency_cm-1": 503, "symmetry": "A", "relative_intensity": 9, "raman_active": true, "kinetic_energy": "O 73%, Ti 27%", "motion": "stretches Ti–O"}, {"frequency_cm-1": 510, "symmetry": "A", "relative_intensity": 6, "raman_active": true, "kinetic_energy": "O 85%", "motion": "stretches Ti–O"}, {"frequency_cm-1": 512, "symmetry": "A", "relative_intensity": 3, "raman_active": true, "kinetic_energy": "O 87%", "motion": "stretches Ti–O"}, {"frequency_cm-1": 515, "symmetry": "A", "relative_intensity": 6, "raman_active": true, "kinetic_energy": "O 85%, Ti 15%", "motion": "stretches Ti–O"}, {"frequency_cm-1": 526, "symmetry": "A", "relative_intensity": 2, "raman_active": true, "kinetic_energy": "O 69%, Ti 31%", "motion": "stretches Ti–O"}, {"frequency_cm-1": 535, "symmetry": "A", "relative_intensity": 23, "raman_active": true, "kinetic_energy": "O 84%, Ti 16%", "motion": "stretches Ti–O"}, {"frequency_cm-1": 539, "symmetry": "A", "relative_intensity": 8, "raman_active": true, "kinetic_energy": "O 81%, Ti 19%", "motion": "stretches Ti–O"}, {"frequency_cm-1": 550, "symmetry": "A", "relative_intensity": 6, "raman_active": true, "kinetic_energy": "O 87%", "motion": "stretches Ti–O"}, {"frequency_cm-1": 551, "symmetry": "A", "relative_intensity": 10, "raman_active": true, "kinetic_energy": "O 79%, Ti 21%", "motion": "stretches Ti–O"}, {"frequency_cm-1": 556, "symmetry": "A", "relative_intensity": 2, "raman_active": true, "kinetic_energy": "O 84%, Ti 16%", "motion": "stretches Ti–O"}, {"frequency_cm-1": 566, "symmetry": "A", "relative_intensity": 2, "raman_active": true, "kinetic_energy": "O 84%, Ti 16%", "motion": "stretches Ti–O"}, {"frequency_cm-1": 569, "symmetry": "A", "relative_intensity": 3, "raman_active": true, "kinetic_energy": "O 82%, Ti 18%", "motion": "stretches Ti–O"}, {"frequency_cm-1": 575, "symmetry": "A", "relative_intensity": 3, "raman_active": true, "kinetic_energy": "O 80%, Ti 20%", "motion": "stretches Ti–O"}, {"frequency_cm-1": 579, "symmetry": "A", "relative_intensity": 4, "raman_active": true, "kinetic_energy": "O 89%", "motion": "stretches Ti–O"}, {"frequency_cm-1": 589, "symmetry": "A", "relative_intensity": 4, "raman_active": true, "kinetic_energy": "O 76%, Ti 24%", "motion": "stretches Ti–O"}, {"frequency_cm-1": 596, "symmetry": "A", "relative_intensity": 4, "raman_active": true, "kinetic_energy": "O 80%, Ti 19%", "motion": "stretches Ti–O"}, {"frequency_cm-1": 624, "symmetry": "A", "relative_intensity": 6, "raman_active": true, "kinetic_energy": "O 80%, Ti 20%", "motion": "stretches Ti–O"}, {"frequency_cm-1": 643, "symmetry": "A", "relative_intensity": 5, "raman_active": true, "kinetic_energy": "O 76%, Ti 24%", "motion": "stretches Ti–O"}, {"frequency_cm-1": 682, "symmetry": "A", "relative_intensity": 1, "raman_active": true, "kinetic_energy": "O 81%, Ti 19%", "motion": "stretches Ti–O"}, {"frequency_cm-1": 690, "symmetry": "A", "relative_intensity": 3, "raman_active": true, "kinetic_energy": "O 89%", "motion": "stretches Ti–O"}, {"frequency_cm-1": 702, "symmetry": "A", "relative_intensity": 1, "raman_active": true, "kinetic_energy": "O 93%", "motion": "stretches Ti–O"}, {"frequency_cm-1": 717, "symmetry": "A", "relative_intensity": 4, "raman_active": true, "kinetic_energy": "O 79%, Ti 21%", "motion": "stretches Ti–O"}, {"frequency_cm-1": 720, "symmetry": "A", "relative_intensity": 1, "raman_active": true, "kinetic_energy": "O 90%", "motion": "stretches Ti–O"}, {"frequency_cm-1": 725, "symmetry": "A", "relative_intensity": 0, "raman_active": true, "kinetic_energy": "O 89%", "motion": "stretches Ti–O"}, {"frequency_cm-1": 745, "symmetry": "A", "relative_intensity": 17, "raman_active": true, "kinetic_energy": "O 90%", "motion": "stretches Ti–O"}, {"frequency_cm-1": 754, "symmetry": "A", "relative_intensity": 4, "raman_active": true, "kinetic_energy": "O 81%, Ti 19%", "motion": "stretches Ti–O"}, {"frequency_cm-1": 772, "symmetry": "A", "relative_intensity": 22, "raman_active": true, "kinetic_energy": "O 91%", "motion": "stretches Ti–O"}, {"frequency_cm-1": 780, "symmetry": "A", "relative_intensity": 9, "raman_active": true, "kinetic_energy": "O 91%", "motion": "stretches Ti–O"}, {"frequency_cm-1": 840, "symmetry": "A", "relative_intensity": 12, "raman_active": true, "kinetic_energy": "O 88%", "motion": "stretches Ti–O"}]}, "structure": {"cell": {"a": 7.144, "b": 7.418, "c": 8.898, "alpha": 77.91, "beta": 77.63, "gamma": 84.85}, "sites": [["Ba", "1a", -0.0036, -0.0166, 0.0109], ["Ba", "1a", 0.0157, 0.0104, 0.4391], ["Ti", "1a", 0.2054, 0.5427, 0.7561], ["Ti", "1a", 0.2117, 0.541, 0.4204], ["Ti", "1a", 0.2197, 0.5194, 0.0925], ["Ti", "1a", 0.5, 0.1664, 0.9462], ["Ti", "1a", 0.4989, 0.1859, 0.6048], ["Ti", "1a", 0.5209, 0.1694, 0.2651], ["Ti", "1a", 0.5349, 0.8195, 0.4817], ["Ti", "1a", 0.5348, 0.8181, 0.8375], ["Ti", "1a", 0.8258, 0.4906, 0.3245], ["Ti", "1a", 0.8278, 0.4848, 0.004], ["Ti", "1a", 0.8415, 0.4577, 0.6691], ["O", "1a", 0.0464, 0.641, 0.931], ["O", "1a", 0.0474, 0.6461, 0.603], ["O", "1a", 0.0544, 0.6497, 0.2641], ["O", "1a", 0.3218, 0.3952, 0.5963], ["O", "1a", 0.3264, 0.395, 0.9247], ["O", "1a", 0.3398, 0.4068, 0.2626], ["O", "1a", 0.3632, 0.0905, 0.1489], ["O", "1a", 0.3655, 0.0658, 0.8159], ["O", "1a", 0.3735, 0.0702, 0.4731], ["O", "1a", 0.3507, 0.7287, 0.0121], ["O", "1a", 0.3564, 0.7392, 0.3896], ["O", "1a", 0.3777, 0.7274, 0.6969], ["O", "1a", 0.6486, 0.2859, 0.7236], ["O", "1a", 0.6595, 0.2865, 0.4011], ["O", "1a", 0.6694, 0.2695, 0.0569], ["O", "1a", 0.6514, 0.9482, 0.6178], ["O", "1a", 0.6678, 0.9567, 0.9271], ["O", "1a", 0.6882, 0.9641, 0.2993], ["O", "1a", 0.7062, 0.6075, 0.8319], ["O", "1a", 0.7131, 0.618, 0.4952], ["O", "1a", 0.7141, 0.6061, 0.1613], ["O", "1a", 0.9808, 0.3551, 0.8253], ["O", "1a", 0.9846, 0.3567, 0.1634], ["O", "1a", 0.9841, 0.3625, 0.4936]], "relaxed_in": "r²SCAN", "starting_structure": "a calculated one from the Materials Project"}, "ground_state": {"method": "r²SCAN", "program": "dft", "energy_above_hull_meV_per_atom": 29, "magnetic_order": "none"}, "notes_on_the_results": {"notes": ["The second strongest line, at 174 cm⁻¹, is 83% as strong as the strongest, so a small error could make them change places.", "The Born charges, as means over directions and each element's atoms, are 3.03 for Ba, 5.50 for Ti and −2.77 for O. A line's dipole needn't follow from the mean Born charges, since their principal values run from 2.06 to 3.62 for Ba, from 3.19 to 7.46 for Ti and from −5.88 to −0.95 for O."]}, "run_times": {"this_property": ["r²SCAN DFPT Γ-point phonons, permittivity and Born charges with their ground state (37 atoms, 24 k-points, further k-points of its own for the field's response): 5.3 min on 16 vCPUs (Intel Xeon)."]}}